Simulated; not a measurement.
{"defect": "a dangling bond on Ga, backed by two As and one O", "passivant": "H", "place": "0.4 Å into the In₀.₅Ga₀.₅As from interface 1, the upper cation-terminated (001) face of In₀.₅Ga₀.₅As under Al₂O₃", "stack": "Al₂O₃ on cation-terminated In₀.₅Ga₀.₅As(001)", "series": ["one dangling bond's passivants (at H114, a dangling bond on Ga, backed by two As and one O) in a stack of Al₂O₃ on cation-terminated In₀.₅Ga₀.₅As(001), by the passivant", "H on the dangling bonds in a stack of Al₂O₃ on cation-terminated In₀.₅Ga₀.₅As(001)"], "model": "The clean cell has 262 atoms and is 11.8 × 11.7 Å in the plane. It repeats 19 Å of In₀.₅Ga₀.₅As and 13 Å of amorphous Al₂O₃, with no vacuum. The cell is a periodic stack of 19 Å of In₀.₅Ga₀.₅As(001), at its own r²SCAN lattice in the plane, and 13 Å of amorphous Al₂O₃, of about 3.2 g/cm³. The alloy is ordered, with In and Ga in alternate planes that are normal to the interface. The channel's two faces have 19 In–O, 14 Ga–O and 2 Ga–H bonds. The film has just enough oxygen to close every shell. The learned potentials NEP89 and PET-MAD melted the film and cooled it over about 140 ps, with restraints that kept the faces' chosen bonds, the layers and a small dipole, and kept it from crystallising. It was chosen from several such quenches for a clean gap and a weak field in the channel, in r²SCAN. r²SCAN made and undid 12 defects in it, to let it settle, and relaxed its atoms and its period. A real interface has many local structures, and this is only one model. The disorder of so small a cell leaves a built-in field of about 0.5 V/nm in the film, in HSE06, which shifts its levels with depth.", "method": "Plane-wave PAW DFT in our DFT code, with waves that fade out about a cutoff of 510 eV and end at 561, the one k-point (¼, ¼, ¼) and 0.01 eV of Gaussian smearing. The meta-GGA r²SCAN and the screened hybrid HSE06 each relaxed all the atoms, at a fixed lattice. The learned potential PET-MAD, which knows no charge, relaxed 10 starts of the bare defect and 13 with the passivant, and proposed their forms. Rough neutral single points, and then the relaxed states' orbitals, suggested which charges could be stable with the Fermi level between about -1.6 and 2.5 eV on HSE06's scale below. No charge past ±4 was tried, nor past ±2 in a cell that differs from the clean one only by an O atom or an added H. r²SCAN relaxed the likeliest forms, and any that were built by rule, with the charge +1, 0 or −1 when bare and 0 with the passivant. In each charge that the passivated one held, it also relaxed any new form among the lowest two that another learned potential found from those forms and 32 or more distortions. HSE06 relaxed the lowest of them, and further starts. Each charge's lowest state was then solved again with a free spin and a search for lower electronic states. A charge counts only if it stays at the defect, and its periodic images are removed by this study's own solution of Komsa and Pasquarello's model for layered dielectrics. The single points are only of the charges that HSE06 holds. So small a cell can't show a shallow level. A layer's band edges are calculated apart, in the same functional on a k-mesh, and lined up by the potential at its inner atoms. They are the bulk material's, and lack a thin layer's confinement, though a monolayer's are those of the lone sheet. A crystal's have r²SCAN's shift from spin–orbit coupling, which nothing else has, and a glass's lie in the tails of its bands. No energy has vibrations or temperature.", "known_errors": "Against 10 measured activation energies of H₂'s reaction with dangling bonds and of the H's loss, with zero-point terms, HSE06 was 0.35 eV off on average (16% of their size). That missed our marks, but beat predicting no change between like cases. The others' mean misses were: HISS 0.36 eV (17%), r²SCAN 0.39 eV (18%). At the Si and Ge of a channel, its barriers counted from H₂ in the gas were on average 0.33 eV too low (21%), and its energies to free an H atom 0.48 eV too high (18%). Some of the measured barriers count from H₂ dissolved in the oxide, which could move that first error by 0.1 eV (6%) either way. Those are all in Si, SiGe, SiC or SiO₂, and no other material's, passivant's or step's energy was checked. r²SCAN's anharmonic X–H stretches were on average 2.6% from 12 measured ones, some of them on free surfaces. That failed our check, as it did no better between like cases than predicting no change. Against 10 measured levels of dangling bonds at Si and SiC under SiO₂, HSE06 was 0.58 eV off on average (28% of the gap). That failed our check, as it did no better between like cases than predicting no change. On Si its +1/0 levels were on average 0.31 eV too low (28%), and its 0/−1 levels 0.13 eV too high (12%). On SiC those of a C adatom over a second-layer C, which may not be the measured centre, were 2.01 eV too high (62%). Against 46 measured levels of main-group defects in bulk crystals, placed in the middle of such stacks' channels, HSE06 gave a value for 43, and was 0.13 eV off on average (7% of the gap). That missed our marks, but beat predicting no change between like cases. Against 24 measured levels of transition metals placed likewise, HSE06 was 0.18 eV off on average (13% of the gap). That passed our check. Against 9 measured levels in insulators, which are less surely assigned, HSE06 gave a value for 7, and was 0.54 eV off on average (8% of the insulator's calculated gap), mostly too low. That missed our marks, but beat predicting no change between like cases. Against 36 measured valence offsets at insulators, HSE06 was 0.73 eV off on average (36% of their size), mostly too low. That missed our marks, but beat predicting no change between like cases. HSE06's isotropic hyperfine couplings were a median of 22% from 9 measured ones. That missed our marks, but beat predicting no change between like cases. This stack's HSE06 barrier for holes from In₀.₅Ga₀.₅As into amorphous Al₂O₃, as a mean over its interfaces, is 0.50 eV (19%) under one laboratory's measurement. This stack's HSE06 barrier for electrons from the valence edge of In₀.₅Ga₀.₅As into amorphous Al₂O₃, as a mean over its interfaces, is 0.08 eV (2%) under the median of 2 laboratories' measurements. A 4×4 k-mesh moved r²SCAN's formation energies of seven defects by up to 0.03 eV (about 1%) in a stack on Si that is 12 Å wide, and a Si vacancy's by 0.18 eV (about 5%) in one of 11 Å. The search for forms had one round unless the method says two, and it can miss a lower one, above all in a glass. After one round, a harder search put some charge over 0.1 eV lower in r²SCAN in 18 of 70 random defects, by 0.55 eV on average (19% of those formation energies) and up to 1.3. After two, a third round did so in 8 of 50 others, by 0.47 eV on average (23% of those formation energies) and up to 1.0. A state with fewer than two unpaired electrons had our DFT code's light search for lower electronic states, and its standard one lowered none of 180 such states. In 139 defects, VASP's r²SCAN levels on the same structures differed by 0.02 eV on average (0.8% of the first layer's HSE06 gap). In 73 cases drawn at random, a wider search from another seed found a passivated form over 0.1 eV lower in r²SCAN for 21, by up to 3.44 eV (74% of its binding energy). In 69 cases, VASP's r²SCAN binding energy on the same structures differed by 0.03 eV on average (0.5%).", "notes": ["The passivated site is the clean stack's own, which was built round this H.", "In each charge the search preferred forms in which the passivant stays as a cap on that atom. One with other bonds can be lower.", "The lone interstitial: In HSE06's charge +1 it brings the new bond As58–H263.", "Bare: At a level outside the gap of In₀.₅Ga₀.₅As, one of the two charges would in time give its carrier to those bands. It stays at the defect here, since this thin cell's gap is wider or its own atoms hold it.", "With the passivant: No other charge was run, as no form had an orbital at the defect that could take one in that range. This cell can't show a shallow level.", "With the passivant: The defect may have further levels in its own layer's wider gap, since a charge whose orbital lies in the bands of In₀.₅Ga₀.₅As can't be kept on it here."], "conventions": "Edges, levels and orbitals count from each functional's own valence edge of In₀.₅Ga₀.₅As, where that layer comes nearest to the bare defect, though a lone interstitial inside that layer counts from the edge at its own place. A built-in field makes that edge vary with depth, which moves any energy that changes the charge. A binding energy is what it takes to remove the passivant, and a reaction energy is negative where passivation gives energy off. An energy at an edge or at mid-gap has the Fermi level there in In₀.₅Ga₀.₅As, and each defect in its lowest held charge. Atoms keep their numbers in the clean stack, added ones follow those, and z runs across the layers. Each near atom is at its periodic image nearest the defect, so a bond may cross the cell's edge. An IAO charge is an atom's charge in our DFT code's intrinsic atomic orbitals.", "band_edges_eV": {"HSE06": {"In₀.₅Ga₀.₅As": {"valence": 0.0, "conduction": 0.52}, "amorphous Al₂O₃": {"valence": -2.36, "conduction": 3.07}}, "HISS": {"In₀.₅Ga₀.₅As": {"valence": 0.0, "conduction": 0.84}, "amorphous Al₂O₃": {"valence": -2.87, "conduction": 3.64}}, "TASK": {"In₀.₅Ga₀.₅As": {"valence": 0.0, "conduction": 0.83}, "amorphous Al₂O₃": {"valence": -1.9, "conduction": 4.22}}, "r²SCAN": {"In₀.₅Ga₀.₅As": {"valence": 0.0, "conduction": 0.19}, "amorphous Al₂O₃": {"valence": -1.74, "conduction": 2.63}}, "G₀W₀ from HSE06, in the bulk crystal, on HSE06's scale, with no like correction to the defect's levels": {"known_error": "G₀W₀'s edges aren't shown to be better than the hybrids'. It has no vertex terms or vibrations, its gap of Si is 1.41 eV, or 26% over the 1.12 measured at room temperature, and a start from r²SCAN made seven crystals' gaps 6 to 15% narrower.", "In₀.₅Ga₀.₅As": {"valence": -0.53, "conduction": 0.14}}}, "binding_energy_eV": {"against a free H atom": {"with both in charge 0": {"HSE06": 3.06, "HISS": 3.17, "r²SCAN": 3.11}, "at the valence edge": {"HSE06": 2.22, "HISS": 2.16, "r²SCAN": 2.55}, "at mid-gap": {"HSE06": 2.48, "HISS": 2.58, "r²SCAN": 2.64}, "at the conduction edge": {"HSE06": 2.73, "HISS": 3.0, "r²SCAN": 2.74}}, "against interstitial H, as found at one place 7.3 Å into the In₀.₅Ga₀.₅As": {"at the valence edge, where HSE06 gives that the charge +1": {"HSE06": 0.61, "r²SCAN": 1.05}, "at mid-gap, where HSE06 gives that the charge +1": {"HSE06": 1.13, "r²SCAN": 1.24}, "at the conduction edge, where HSE06 gives that the charge +1": {"HSE06": 1.65, "r²SCAN": 1.43}}}, "reaction_energy_at_mid-gap_eV": {"exchanging atoms with H₂ molecules": {"HSE06": -0.21, "HISS": -0.32, "r²SCAN": -0.31}}, "effect on the gap of In₀.₅Ga₀.₅As": {"bare, it has the charge +1 across the gap, as a fixed charge or an ionised donor; with the passivant, it is neutral across the gap": ["HSE06", "HISS", "r²SCAN"]}, "lowest_held_charges_as_the_Fermi_level_rises_through_that_gap": {"bare": {"HSE06": ["+1"], "HISS": ["+1"], "TASK": ["+1", "0"], "r²SCAN": ["+1"]}, "passivated": {"HSE06": ["0"], "HISS": ["0"], "r²SCAN": ["0"]}}, "charge_transition_levels_eV": {"bare": {"+1/0": {"HSE06": 0.85, "HISS": 1.01, "TASK": 0.64, "r²SCAN": 0.56}, "0/−1": {"HSE06": 0.95, "HISS": 1.18, "TASK": 0.98, "r²SCAN": 0.73}}, "passivated": "No deep level was found."}, "agreement_of_the_functionals": {"spread_of_the_binding_energy_at_mid-gap": "0.16 eV, or 6% of HSE06's binding energy", "all_give_the_reaction_with_the_elements_one_sign": true, "all_give_one_effect_on_the_gap": true}, "bare_at_mid-gap_in_HSE06": [{"charge": "+1", "net_spin_moment_mu_B": 0, "atoms": [{"atom": "Ga102", "bonds_angstrom": {"O108": 1.83, "As94": 2.405, "As93": 2.49}, "bond_angles_degrees": [114.0, 115.5, 127.2], "iao_charge": 0.63, "iao_charge_in_the_clean_stack": 0.43}], "largest_move_of_a_host_atom_angstrom": {"within 5 Å": 0.49, "beyond": 0.04}, "included_correction_for_periodic_images_eV": 0.05}], "passivated_in_HSE06": [{"charge": "0", "net_spin_moment_mu_B": 0, "atoms": [{"atom": "Ga102", "bonds_angstrom": {"H114": 1.555, "O108": 1.91, "As94": 2.46, "As93": 2.585}, "bond_angles_degrees": [103.0, 105.7, 106.0, 110.3, 112.8, 119.2], "iao_charge": 0.43, "iao_charge_in_the_clean_stack": 0.43}, {"atom": "H114", "bonds_angstrom": {"Ga102": 1.555}, "iao_charge": -0.12, "iao_charge_in_the_clean_stack": -0.12}], "distances_across_the_defect_angstrom": {"Ga102–H114": 1.56}, "largest_move_of_a_host_atom_angstrom": {"within 5 Å": 0.0, "beyond": 0.0}, "included_correction_for_periodic_images_eV": 0.0, "near_atoms_angstrom": {"Ga102": [-0.38, -0.45, -0.51], "H114": [0.38, 0.45, 0.51], "O108": [-1.4, -1.77, 0.42], "As94": [1.12, -1.67, -2.02], "As93": [-1.62, 1.28, -1.99], "O182": [-0.65, -0.18, 2.99], "Al241": [-1.21, -1.79, 2.24], "O231": [2.24, -0.77, 2.31], "Al147": [1.07, 0.01, 3.43], "O111": [3.33, 1.36, 1.25], "O256": [0.35, -2.78, 2.6], "O167": [-2.95, -1.06, 2.39], "Al145": [3.77, -0.31, 1.56], "Al130": [-2.51, 0.42, 3.4], "In99": [3.1, 2.92, -0.21], "In101": [-3.16, -2.88, -0.23], "O155": [1.73, 1.64, 3.72], "Al202": [3.08, 2.25, 2.73], "Ga86": [-0.26, -2.98, -3.62]}}], "hydrogen's_vibrations_in_r²SCAN": {"charge": "0", "stretches_with_only_that_bond's_atoms_moving_per_cm": [{"bond": "Ga102–H114", "length_angstrom": 1.552, "with_H": {"harmonic": 1949, "anharmonic_fundamental": 1884}, "with_D": {"harmonic": 1389, "anharmonic_fundamental": 1355}}], "harmonic_modes_of_its_H_with_all_other_atoms_held_per_cm": [533, 615, 1937], "their_zero_point_energy_eV": {"H": 0.191, "D": 0.135}}, "run_times": ["r²SCAN relaxation in our DFT code, 39 runs (261 to 263 atoms): 114 to 1,150 s each on 16 vCPUs (AMD EPYC, Intel Xeon, Intel Xeon 6975P-C).", "search of the defect's forms with the learned potential PET-MAD, 4 runs (261 to 263 atoms): 201 to 528 s each on 16 vCPUs (AMD EPYC, Intel Xeon).", "r²SCAN single point with a search for lower states in our DFT code, 8 runs (261 to 263 atoms): 114 to 402 s each on 32 vCPUs (AMD EPYC, AMD EPYC 9755, Intel Xeon).", "r²SCAN rough single points on the proposed forms in our DFT code, 7 runs (261 to 263 atoms): 97 to 374 s each on 16 vCPUs (AMD EPYC, Intel Xeon).", "HSE06 relaxation in our DFT code, 10 runs (261 to 263 atoms): 266 to 912 s each on 32 vCPUs (AMD EPYC, AMD EPYC 9755, Intel Xeon).", "HSE06 single point with a search for lower states in our DFT code, 4 runs (261 to 262 atoms): 55 to 105 s each on one H200.", "HSE06 relaxation in our DFT code (261 atoms): 43 s on one H200.", "HISS single point with a search for lower states in our DFT code, 3 runs (261 atoms): 72 to 185 s each on one H200.", "HISS single point with a search for lower states in our DFT code (262 atoms): 74 s on one H100.", "TASK single point with a search for lower states in our DFT code, 4 runs (261 to 262 atoms): 114 to 194 s each on 32 vCPUs (AMD EPYC).", "relaxations with a learned potential, and not DFT, 7 runs (262 to 263 atoms): 6 to 12 s each on one shared H100.", "HSE06 single point with a search for lower states in our DFT code (262 atoms): 54 s on one H100.", "HISS single point with a search for lower states in our DFT code (262 atoms): 947 s on 60 vCPUs (AMD EPYC).", "r²SCAN displacements of hydrogen in our DFT code (262 atoms): 1,041 s on 16 vCPUs (AMD EPYC).", "HSE06 single point with a search for lower states in our DFT code, 3 runs (263 atoms): 969 to 1,308 s each on 60 vCPUs (AMD EPYC, Intel Xeon)."]}